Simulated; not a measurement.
{"formula": "BaHI2", "space_group": "C2/m", "property": "relaxed structure and formation energy", "method": {"name": "r²SCAN+rVV10", "program": "our DFT code"}, "notes": ["The values with spin–orbit coupling rest on a further run, with no atom moved. All the others leave it out. In our tests on six compounds, our DFT code and VASP differed by 0.01 eV per atom on average in the coupling's effect on the formation energy.", "The hull is built from a list of measured and predicted phases of these elements, in the same method. Most of those were relaxed by a learned potential and then loosely by DFT, which in a few left the potential's cell as it was.", "The formation energy leaves out zero-point energy, which matters with so much hydrogen.", "A label such as I1 counts that element's sites, in the structure's order.", "The formation energy is relative to bcc Ba, H₂ molecules and solid I₂.", "The gap of a halide in r²SCAN+rVV10 is typically 25 to 35% too narrow, by our tests.", "With spin–orbit coupling a gap in r²SCAN+rVV10 is usually too narrow, so it needn't be nearer the real one than the gap without."], "structure": {"cell": {"a": 15.909, "b": 5.173, "c": 8.833, "beta": 121.76}, "sites": [["Ba", "4i", 0.2274, 0, 0.2294], ["H", "4i", 0.0011, 0, 0.9585], ["I", "4i", 0.1302, 0, 0.7764], ["I", "4i", 0.3867, 0, 0.6859]], "relaxed_in": "r²SCAN+rVV10", "before_relaxation": {"source": "a calculated one from the Open Quantum Materials Database", "space_group": "P-1", "cell": {"a": 5.175, "b": 8.962, "c": 10.163, "alpha": 116.02, "beta": 103.73, "gamma": 90.95}, "sites": [["Ba", "2i", 0.2486, 0.2486, 0.4976], ["H", "2i", 0.0437, 0.9656, 0.991], ["I", "2i", 0.1572, 0.8137, 0.298], ["I", "2i", 0.3435, 0.6827, 0.7029]]}}, "values": {"formation_energy_eV_per_atom": -1.506, "energy_above_hull_meV_per_atom": 67, "cohesive_energy_eV_per_atom": 3.37, "band_gap_eV": 4.0, "gap_is_direct": false, "least_direct_gap_eV": 4.22, "density_g_per_cm3": 4.21, "volume_Å3_per_atom": 38.63, "magnetic_order": "none", "formation_energy_with_spin_orbit_eV_per_atom": -1.493, "band_gap_with_spin_orbit_eV": 3.78, "least_direct_gap_with_spin_orbit_eV": 4.08, "dimensions_of_bonding": 3, "is_polar": false, "nearest_neighbours_Å": {"H–H": 0.75, "Ba–H": 3.1, "H–I": 3.21}, "neighbours": {"Ba": "2 H at 3.10 Å (14° apart) and 6 I (2 at 3.45 and 4 at 3.46 Å)", "H": "1 H at 0.75 Å and 2 Ba at 3.10 Å", "I1": "1 H at 3.21 Å and 3 Ba (1 at 3.45 and 2 at 3.46 Å)", "I2": "2 H at 3.34 Å and 3 Ba (1 at 3.45 and 2 at 3.46 Å)"}, "lowest_mixture_of_other_formulas": [{"formula": "BaI2", "space_group": "Pnma", "share_of_atoms": 0.75, "formation_energy_eV_per_atom": -2.096, "structure_is_from": "the Materials Project"}, {"formula": "H2", "space_group": "I4/mmm", "share_of_atoms": 0.25, "formation_energy_eV_per_atom": -0.004, "structure_is_from": "the Materials Project"}], "energy_above_that_mixture_meV_per_atom": 67}, "notes_on_the_results": {"notes": ["DFT reaches this structure both by itself and after a learned potential has taken the relaxation's first steps. No distortion of lower symmetry was looked for, except any that an order of spins or orbitals brings, so the crystal may be unstable against one.", "The crystal's relaxation began in space group P-1 with 8 atoms in the primitive cell, and ended within 0.03 Å of the higher symmetry of space group C2/m.", "Through its 2 H and 6 I, Ba shares edges with 7 Ba.", "The crystal's strongest bonds, judged by their lengths, formed layers before its relaxation, and now form a three-dimensional network. A bond that joins them, Ba–H, has shortened from 4.46 to 3.10 Å.", "No other structure of this formula was found to lie lower.", "No moments survive from a start with parallel spins.", "The band gap is indirect, from Γ to the zone-boundary point k = (1, 0, −0.5). The least direct gap lies at the zone-boundary point k = (1, 0, −0.5). Here k is in the reciprocal axes of the conventional cell."], "on_the_method": {"known_error": "On compounds with a large volume per atom in our tests, it missed measured formation enthalpies by 0.06 eV per atom and volumes by 1.7% on average. Its competing phases and elements may have used any of our builds. Put on one zero, their energies agreed within 0.13 meV per atom in nine of ten, but about one magnetic run in fifty ended in another state."}}, "run_times": {"relaxation_and_ground_state": ["The learned potential PET-MAD, first guess at the structure, which DFT may not use (8 atoms): 9 s on 4 vCPUs (AMD EPYC).", "Our DFT code, r²SCAN+rVV10 single point, 2 runs (8 atoms): 11 s (24 k-points) and 24 s (36 k-points, spin-polarised) on 4 vCPUs (Intel Xeon).", "Our DFT code, r²SCAN+rVV10 single point (8 atoms, 36 k-points, spin-polarised): 10 s on 16 vCPUs (Intel Xeon).", "Our DFT code, r²SCAN+rVV10 relaxation, 4 runs (8 atoms): from 5 s (24 k-points, 5 steps) to 16 s (150 k-points, 2 steps) on 16 vCPUs (Intel Xeon), summing to 43 s.", "Our DFT code, r²SCAN+rVV10 single point with band energies (8 atoms, 36 k-points, bands at 150 k-points): 11 s on 16 vCPUs (Intel Xeon).", "Our DFT code, r²SCAN+rVV10 single point with band energies (8 atoms, 36 k-points, bands at 30 k-points): 18 s on 4 vCPUs (Intel Xeon).", "Our DFT code, r²SCAN+rVV10+SOC single point with band energies, 2 runs (8 atoms, 24 k-points): 11 s (bands at 14 k-points) and 11 s (with a search for the band edges over many further k-points) on 16 vCPUs (Intel Xeon).", "Together these used 27 vCPU-minutes."]}}